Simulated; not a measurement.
{"material": "amorphous Si₄₃Te₃₂S₂₅", "family": "selector and phase-change alloys", "design": {"base": "Si", "second": "S", "second_percent": 25, "third": "Te", "third_percent": 32, "fourth": null, "fourth_percent": 0}, "nominal_atomic_percent": {"S": 25.0, "Si": 43.0, "Te": 32.0}, "method": "One cell of this glass, which learned potentials quenched from the melt and DFT then relaxed. One cell's values scatter about the glass's. The melts were cooled under a load, which was chosen to bring six trial glasses near their measured densities. So fast a quench leaves more disorder than a real glass has, and the composition may really crystallise or unmix. VASP then calculated the cells in r²SCAN+rVV10 at one k-point, without spin. A cell counts as relaxed if no force is over 0.15 eV/Å. A learned potential proposes how the ions follow a strain or a field, and directions in which it slides are pinned. That can leave one cell's modulus a fifth too high. The moduli are Voigt's averages, an upper bound. Neighbours are counted within 0.4 Å of the sum of their covalent radii but not across four-membered rings, and their means are over the atoms. The mean bond length averages each kind of bond's median. The formation energy is from the elements' crystals and molecules, whose runs had their own cutoff and k-meshes, with no correction. The electrons' responses are plain r²SCAN's. The spectrum is of independent electrons on a finer mesh, with the empty bands raised by HSE06's shift. Tauc's line is fitted where α is 100,000 to 400,000 per cm. The index is at 1550 nm, from that spectrum alone. The index leaves out the defects' absorption, below the Tauc gap or under 0.25 eV in r²SCAN. A nearly gapless cell's index can be a fifth from the others'.", "check_against_measurements": {"summary": "Against measurements on chalcogenide films and glasses, this method's mean error, and its root-mean-square error in a change, were: density 3% low and 4% (32 cases, and 1 with no value); Young's modulus 14% low and 20% (32 cases); index 7% high and 11% (18 cases); dielectric constant κ 4% high and 24% (8 cases, and 2 with no value); Tauc gap 22% low and 29% (27 cases). Over amorphous materials of all sorts, they were 1% high and 2% for 50 bond lengths, and 1% high and 13% for 53 coordination numbers. Between like materials the Tauc gap did no better than predicting no change. There were too few cases to judge dielectric constant κ. No formation energy or thermal conductivity was compared.", "properties": {"density": {"bar": "met", "least_change_taken_as_resolved": "10%"}, "Young's modulus": {"bar": "missed, with an error in a change of 20%, against a bar of 13% and 44% for predicting no change", "least_change_taken_as_resolved": "22%"}, "refractive index": {"bar": "missed, with an error in a change of 11%, against a bar of 3.5% and 22% for predicting no change", "least_change_taken_as_resolved": "13%"}, "mean bond length": {"bar": "missed, with an error in a change of 2.7% among films, against a bar of 2% and 22% for predicting no change", "least_change_taken_as_resolved": "4%"}, "mean coordination number": {"bar": "missed, with an error in a change of 13% (15% among films), against a bar of 10% and 69% for predicting no change", "least_change_taken_as_resolved": "17%"}}, "failed": {"Tauc gap, between like materials": "an error in a change of 29%, against a bar of 9% and 24% for predicting no change"}}, "atoms_in_the_cell": {"S": 25, "Si": 43, "Te": 32}, "density_g_per_cm3": 3.341, "youngs_modulus_gpa": 26.815, "mean_coordination": 2.86, "mean_bond_length_angstrom": 2.364, "formation_energy_ev_per_atom": -0.186, "static_dielectric_constant": 8.0, "refractive_index": 2.564, "tauc_gap_ev": 1.744, "bulk_modulus_gpa": 17.558, "shear_modulus_gpa": 10.765, "electronic_dielectric_constant": 6.385, "hse06_gap_between_levels_at_gamma_ev": 1.235, "failures": [], "structure_from_the_learned_potential": {"cubic_cell_side_angstrom": 14.502, "positions_angstrom": {"S": [[6.313, 0.974, 4.811], [13.006, 3.249, 3.032], [12.538, 2.72, 6.151], [13.539, 9.271, 5.311], [7.436, 10.327, 7.265], [3.368, 13.618, 4.239], [13.318, 0.907, 12.528], [2.305, 7.206, 9.444], [12.481, 6.293, 4.759], [1.942, 13.316, 10.802], [4.727, 3.683, 8.566], [13.041, 9.302, 11.46], [10.425, 7.852, 6.998], [1.53, 10.716, 13.216], [10.566, 11.186, 13.302], [7.724, 9.739, 10.742], [5.379, 0.137, 9.967], [8.596, 5.866, 9.635], [2.916, 12.792, 7.63], [11.133, 0.349, 8.097], [7.82, 13.797, 7.56], [7.751, 11.695, 2.717], [2.368, 10.907, 1.974], [0.351, 0.647, 8.403], [9.872, 7.201, 12.461]], "Si": [[2.891, 11.764, 0.026], [8.127, 2.416, 9.005], [4.247, 10.328, 2.878], [10.195, 7.126, 10.315], [3.146, 14.399, 6.246], [9.179, 0.327, 8.909], [1.132, 1.056, 6.421], [14.386, 7.373, 4.694], [8.233, 9.616, 2.988], [13.405, 11.302, 10.734], [8.837, 3.097, 0.058], [12.116, 1.046, 14.341], [12.596, 4.983, 11.693], [10.698, 1.673, 6.454], [5.949, 8.993, 6.187], [9.69, 9.789, 7.572], [4.364, 4.509, 4.32], [6.319, 4.989, 2.989], [5.886, 1.802, 8.565], [0.559, 12.276, 12.089], [11.314, 10.576, 11.378], [10.779, 9.698, 0.369], [1.175, 13.235, 8.805], [5.815, 11.721, 1.8], [11.664, 8.219, 5.222], [12.689, 3.036, 0.935], [8.772, 3.979, 10.689], [2.709, 6.038, 11.206], [11.595, 6.322, 13.351], [6.767, 8.249, 4.161], [0.101, 13.986, 13.588], [6.935, 13.228, 9.438], [3.079, 6.561, 4.029], [4.375, 7.732, 9.452], [4.693, 0.622, 3.468], [10.33, 9.756, 4.052], [12.631, 1.578, 4.333], [0.294, 4.616, 12.477], [9.731, 9.47, 9.952], [4.711, 7.995, 3.027], [3.992, 3.41, 6.471], [4.995, 1.287, 6.469], [6.608, 10.846, 9.282]], "Te": [[14.125, 11.31, 8.349], [4.156, 10.596, 5.449], [12.463, 6.288, 9.549], [8.128, 6.169, 4.312], [12.675, 8.01, 0.376], [9.631, 0.68, 14.484], [1.029, 6.807, 2.518], [8.569, 8.521, 0.745], [14.479, 14.434, 4.474], [5.156, 6.578, 11.526], [11.016, 3.002, 11.416], [13.174, 13.697, 1.113], [1.189, 6.931, 12.968], [8.938, 3.412, 6.848], [5.675, 14.203, 1.356], [7.283, 3.898, 12.763], [5.328, 6.408, 1.122], [5.249, 10.947, 13.934], [1.44, 3.551, 6.461], [2.503, 14.313, 14.393], [7.498, 2.877, 2.2], [1.895, 7.152, 6.195], [0.503, 3.555, 0.248], [10.716, 4.79, 0.768], [11.655, 10.994, 2.35], [4.217, 10.245, 9.526], [5.613, 6.853, 7.424], [8.963, 13.416, 10.959], [3.293, 2.661, 2.921], [1.958, 3.655, 10.867], [10.511, 11.499, 5.933], [10.352, 0.54, 4.215]]}}, "structure_relaxed_by_dft": {"cubic_cell_side_angstrom": 14.467, "positions_angstrom": {"S": [[6.442, 1.066, 4.732], [13.314, 3.073, 2.948], [12.703, 2.633, 6.075], [13.443, 9.115, 5.261], [7.551, 10.11, 7.497], [3.743, 13.41, 4.236], [13.22, 0.759, 12.422], [2.095, 7.714, 9.655], [12.219, 6.198, 4.74], [1.891, 13.441, 10.692], [4.727, 3.679, 8.486], [13.208, 9.263, 11.577], [10.386, 7.841, 7.104], [1.716, 10.619, 12.772], [10.618, 11.149, 13.381], [7.909, 9.907, 10.961], [5.467, 0.216, 9.912], [8.589, 5.921, 9.639], [3.177, 12.687, 7.605], [11.204, 0.419, 8.103], [7.9, 13.778, 7.527], [7.537, 11.645, 2.753], [2.091, 10.888, 1.612], [0.455, 0.493, 8.176], [9.833, 7.131, 12.562]], "Si": [[2.889, 11.666, 14.236], [8.193, 2.497, 8.909], [3.797, 10.271, 2.755], [10.173, 7.161, 10.409], [3.352, 14.25, 6.175], [9.225, 0.402, 8.839], [1.302, 0.896, 6.252], [14.181, 7.158, 4.725], [7.992, 9.582, 3.18], [13.436, 11.179, 10.609], [8.888, 3.18, 0.117], [12.098, 0.931, 14.278], [12.598, 5.034, 11.723], [10.827, 1.688, 6.416], [5.176, 9.667, 6.195], [9.704, 9.789, 7.742], [4.333, 4.456, 4.264], [6.276, 5.072, 3.034], [5.956, 1.848, 8.493], [0.61, 12.211, 11.882], [11.446, 10.471, 11.503], [10.678, 9.669, 0.505], [1.346, 13.099, 8.655], [5.584, 11.656, 1.876], [11.521, 8.16, 5.263], [12.807, 2.895, 0.895], [8.802, 4.025, 10.649], [2.607, 6.226, 11.1], [11.613, 6.344, 13.405], [6.31, 8.508, 4.373], [0.111, 13.845, 13.444], [7.029, 13.243, 9.424], [2.988, 6.46, 4.054], [4.212, 7.985, 9.423], [4.83, 0.599, 3.403], [10.135, 9.739, 4.201], [12.791, 1.467, 4.271], [0.33, 4.568, 12.414], [9.842, 9.498, 10.079], [4.477, 8.007, 2.997], [4.038, 3.379, 6.394], [5.117, 1.315, 6.383], [6.794, 10.834, 9.378]], "Te": [[14.3, 11.106, 8.257], [2.792, 10.145, 5.009], [12.447, 6.35, 9.603], [7.733, 6.393, 4.62], [12.667, 8.085, 0.43], [9.615, 0.739, 0.068], [0.901, 6.587, 2.578], [8.505, 8.428, 0.947], [0.14, 14.212, 4.339], [5.079, 6.564, 11.322], [11.073, 3.049, 11.31], [13.169, 13.512, 1.028], [1.262, 6.797, 13.113], [9.07, 3.459, 6.762], [5.67, 14.124, 1.253], [7.344, 3.943, 12.761], [5.266, 6.42, 1.137], [5.265, 10.817, 13.931], [1.48, 3.407, 6.317], [2.507, 14.239, 14.208], [7.622, 3.011, 2.292], [1.739, 6.844, 6.253], [0.646, 3.316, 0.101], [10.859, 4.728, 0.849], [11.411, 11.042, 2.479], [4.399, 10.432, 9.915], [5.145, 7.232, 7.248], [9.066, 13.543, 10.943], [3.326, 2.565, 2.862], [1.859, 3.855, 10.569], [10.602, 11.448, 6.068], [10.466, 0.529, 4.189]]}}, "run_times": ["melt and quench on a learned NEP in LAMMPS, and an anneal on PET-MAD-S 1.6, 6 runs (100 atoms): 1,128 to 1,190 s each on 4 vCPUs (AMD EPYC).", "r²SCAN+rVV10 relaxation in VASP, 6 runs (100 atoms): 610 to 2,822 s each on 16 vCPUs (AMD EPYC, Intel Xeon).", "r²SCAN response to a field in VASP, 4 runs (100 atoms): 1,530 to 2,798 s each on 16 vCPUs (AMD EPYC, Intel Xeon).", "r²SCAN+rVV10 force constants in VASP, 4 runs (100 atoms): 706 to 1,158 s each on 16 vCPUs (AMD EPYC, Intel Xeon).", "r²SCAN+rVV10 elastic constants in VASP, with no result: 1,717 s on 16 vCPUs (AMD EPYC).", "HSE06 levels in VASP, 4 runs (100 atoms): 115 to 168 s each on 16 vCPUs (AMD EPYC).", "r²SCAN optical spectrum in VASP, 4 runs (100 atoms): 354 to 994 s each on 16 vCPUs (AMD EPYC, Intel Xeon).", "r²SCAN+rVV10 elastic constants in VASP, 5 runs (100 atoms): 1,008 to 4,861 s each on 16 vCPUs (AMD EPYC, Intel Xeon)."]}